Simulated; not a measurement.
{"formula": "C26H36N2O6P2", "space_group": "P-1", "property": "relaxed structure and formation energy", "method": {"name": "r²SCAN+rVV10", "program": "dft", "known_error": "On molecular and organic crystals with hydrogen in our tests, none with a Hubbard U, it put 14 formation energies 0.1 eV per atom below their measured enthalpies, and made volumes 5% too small, on average. Its competing phases and elements may have used any of our builds. Put on one zero, their energies agreed within 0.13 meV per atom in nine of ten, but about one magnetic run in fifty ended in another state."}, "notes": ["The hull is built from a list of measured and predicted phases of these elements, in the same method. Most of those were relaxed by a learned potential and then loosely by DFT, which in a few left the potential's cell as it was.", "The formation energy leaves out zero-point energy, which matters with so much hydrogen.", "The cohesive energy is relative to free atoms, and not to free molecules.", "An organic compound can lie far above the hull and still keep, since its bonds change only over high barriers.", "The groups are judged by their atoms' distances, and leave out bonds to metals.", "A label such as C1 counts that element's sites, in the structure's order.", "The formation energy is relative to graphite, H₂ molecules, black P (measured enthalpies usually start from red P or else from white P, which lies higher), O₂ molecules and N₂ molecules.", "Our list of phases has no other structure of this formula, so none was compared.", "In a crystal of molecules, the gap in r²SCAN+rVV10 was typically 35 to 45% narrower than by G₀W₀ in our tests."], "structure": {"cell": {"a": 6.182, "b": 10.415, "c": 11.441, "alpha": 64.72, "beta": 87.22, "gamma": 72.57}, "sites": [["C", "2i", 0.01, 0.1908, 0.2255], ["C", "2i", 0.0565, 0.1412, 0.1291], ["C", "2i", 0.1104, 0.0969, 0.3514], ["C", "2i", 0.1464, 0.4197, 0.6596], ["C", "2i", 0.2004, 0.2176, 0.5937], ["C", "2i", 0.2033, 0.9992, 0.1579], ["C", "2i", 0.2424, 0.1548, 0.83], ["C", "2i", 0.256, 0.9542, 0.3807], ["C", "2i", 0.2822, 0.2573, 0.6941], ["C", "2i", 0.3039, 0.9047, 0.2838], ["C", "2i", 0.3395, 0.4524, 0.0927], ["C", "2i", 0.4471, 0.3687, 0.013], ["C", "2i", 0.4638, 0.7513, 0.3164], ["H", "2i", -0.0351, 0.434, 0.6668], ["H", "2i", -0.022, 0.2127, 0.0307], ["H", "2i", 0.0163, 0.2383, 0.5932], ["H", "2i", 0.1044, 0.6985, 0.7964], ["H", "2i", 0.0722, 0.1344, 0.427], ["H", "2i", 0.0599, 0.1747, 0.8386], ["H", "2i", 0.1726, 0.492, 0.5608], ["H", "2i", 0.1738, 0.533, 0.0435], ["H", "2i", 0.2374, 0.9603, 0.0829], ["H", "2i", 0.2413, 0.2826, 0.4965], ["H", "2i", 0.2785, 0.0991, 0.6189], ["H", "2i", 0.3153, 0.1727, 0.9046], ["H", "2i", 0.319, 0.038, 0.8489], ["H", "2i", 0.3304, 0.8794, 0.4795], ["H", "2i", 0.3117, 0.3748, 0.1882], ["H", "2i", 0.3255, 0.323, 0.9913], ["H", "2i", 0.4023, 0.7242, 0.9309], ["H", "2i", 0.4457, 0.6754, 0.4157], ["P", "2i", 0.4704, 0.466, 0.7533], ["O", "2i", 0.2109, 0.4721, 0.7478], ["O", "2i", 0.397, 0.6999, 0.2269], ["O", "2i", 0.4663, 0.4183, 0.3589], ["N", "2i", 0.4896, 0.5299, 0.1088]], "relaxed_in": "r²SCAN+rVV10", "before_relaxation": {"source": "a measured one from the Crystallography Open Database", "space_group": "P-1", "cell": {"a": 6.444, "b": 10.456, "c": 11.576, "alpha": 65.68, "beta": 86.75, "gamma": 72.64}, "sites": [["C", "2i", 0.0276, 0.1771, 0.2359], ["C", "2i", 0.0726, 0.1291, 0.1405], ["C", "2i", 0.1243, 0.0863, 0.3556], ["C", "2i", 0.157, 0.4185, 0.6663], ["C", "2i", 0.2092, 0.2187, 0.5975], ["C", "2i", 0.2137, 0.9904, 0.1661], ["C", "2i", 0.2482, 0.1573, 0.8294], ["C", "2i", 0.2646, 0.9464, 0.383], ["C", "2i", 0.2873, 0.2596, 0.6969], ["C", "2i", 0.3132, 0.8979, 0.2863], ["C", "2i", 0.3516, 0.4487, 0.0935], ["C", "2i", 0.4546, 0.3701, 0.011], ["C", "2i", 0.4697, 0.7486, 0.3152], ["H", "2i", 0.0033, 0.4264, 0.6719], ["H", "2i", 0.0079, 0.1899, 0.0588], ["H", "2i", 0.054, 0.2375, 0.5974], ["H", "2i", 0.0674, 0.7297, 0.7808], ["H", "2i", 0.0952, 0.1192, 0.42], ["H", "2i", 0.0948, 0.1699, 0.8356], ["H", "2i", 0.1773, 0.48, 0.5797], ["H", "2i", 0.2105, 0.5178, 0.0542], ["H", "2i", 0.2423, 0.9586, 0.1011], ["H", "2i", 0.2459, 0.2769, 0.5149], ["H", "2i", 0.2789, 0.1162, 0.6181], ["H", "2i", 0.3017, 0.1804, 0.8918], ["H", "2i", 0.3235, 0.057, 0.8442], ["H", "2i", 0.3259, 0.8852, 0.4654], ["H", "2i", 0.33, 0.3779, 0.1758], ["H", "2i", 0.3552, 0.3246, 0.9946], ["H", "2i", 0.4129, 0.7072, 0.9447], ["H", "2i", 0.453, 0.6826, 0.4022], ["P", "2i", 0.4684, 0.4675, 0.7557], ["O", "2i", 0.2216, 0.4723, 0.7522], ["O", "2i", 0.4065, 0.6952, 0.2271], ["O", "2i", 0.4706, 0.4198, 0.3525], ["N", "2i", 0.4939, 0.5274, 0.1097]]}}, "values": {"formation_energy_eV_per_atom": -0.304, "energy_above_hull_meV_per_atom": 155, "cohesive_energy_eV_per_atom": 4.73, "band_gap_eV": 4.56, "gap_is_direct": false, "least_direct_gap_eV": 4.58, "density_g_per_cm3": 1.4, "volume_Å3_per_atom": 8.79, "magnetic_order": "none", "covalent_groups_of_non_metals_per_formula_unit": {"C26H36N2O6P2": 1}, "dimensions_of_bonding": 0, "is_polar": false, "nearest_neighbours_Å": {"C–H": 1.08, "C–C": 1.39, "C–O": 1.45, "C–N": 1.46, "P–O": 1.47}, "neighbours": {"C1, C2, C3, C6 and C8": "1 H at 1.08 to 1.09 Å and 2 C at 1.39 to 1.40 Å (C–C–C 120°)", "C4": "2 H at 1.09 and 1.10 Å (109° apart), 1 O at 1.45 Å and 1 C at 1.53 Å (O–C–C 112°)", "C5 and C7": "3 H at 1.09 Å and 1 C at 1.52 to 1.53 Å", "C9": "4 C (1 at 1.52, 2 at 1.53 and 1 at 1.55 Å)", "C10": "3 C (1 at 1.39, 1 at 1.40 and 1 at 1.50 Å)", "C11 and C12": "2 H at 1.09 to 1.10 Å (108° apart), 1 N at 1.46 to 1.47 Å and 1 C at 1.52 Å (N–C–C 110°)", "C13": "1 H at 1.10 Å, 1 O at 1.47 Å and 2 C at 1.50 and 1.55 Å", "H1, H2, H3, H4, H5, H6, H7, H8, H9, H10, H11, H12, H13, H14, H15, H16, H17 and H18": "1 C at 1.08 to 1.10 Å", "P": "3 O (1 at 1.47, 1 at 1.59 and 1 at 1.60 Å) and 1 N at 1.63 Å", "O1 and O2": "1 C at 1.45 to 1.47 Å and 1 P at 1.59 to 1.60 Å (C–O–P 115 to 118°)", "O3": "1 P at 1.47 Å", "N": "2 C at 1.46 and 1.47 Å (115° apart) and 1 P at 1.63 Å"}, "lowest_mixture_of_other_formulas": [{"formula": "CH4", "space_group": "I-43m", "share_of_atoms": 0.486, "formation_energy_eV_per_atom": -0.258, "structure_is_from": "the Materials Project"}, {"formula": "C", "share_of_atoms": 0.264}, {"formula": "(NH4)4P4O12", "space_group": "Cmce", "share_of_atoms": 0.25, "formation_energy_eV_per_atom": -1.334, "structure_is_from": "the Materials Project"}], "energy_above_that_mixture_meV_per_atom": 155}, "measured": ["Measured at 295 K: a = 6.444 Å, b = 10.456 Å, c = 11.576 Å, α = 65.68°, β = 86.75° and γ = 72.64° (Acta Crystallographica E, 2007; COD 2215757). The relaxed volume is 6.5% smaller. In the measured cell, the relaxed fractional coordinates put every atom but H within 0.16 Å of its measured place, and every H within 0.34 Å. A measured place of H is often rough, above all where it was found with X-rays, which hardly see H and put it too near the atom that it is bonded to."], "notes_on_the_results": {"notes": ["DFT reaches this structure both by itself and after a learned potential has taken the relaxation's first steps. No distortion of lower symmetry was looked for, except any that an order of spins or orbitals brings, so the crystal may be unstable against one.", "Its volume ends 6% smaller than in the measured structure from which it began. The calculation leaves out thermal and zero-point expansion.", "The strongest bonds, judged by their lengths, form separate C₂₆H₃₆P₂O₆N₂ groups, and the shortest contact between those is H–H at 2.30 Å. Between atoms other than H it is C–O at 3.33 Å.", "No moments survive from a start with parallel spins.", "The band gap is indirect, from the zone-boundary point k = (0.5, 0.5, 0) to a point near k = (−0.41, 0.07, 0.1). The least direct gap lies at a point near k = (0.45, 0.14, −0.1). Here k is in the reciprocal axes of the conventional cell."]}, "run_times": {"relaxation_and_ground_state": ["The learned potential PET-MAD, first guess at the structure, which DFT may not use (72 atoms): 78 s on 4 vCPUs (AMD EPYC).", "r²SCAN+rVV10 single point, 2 runs (72 atoms, spin-polarised): 15 s (18 k-points) and 16 s (16 k-points) on 16 vCPUs (AMD EPYC).", "r²SCAN+rVV10 relaxation, 3 runs (72 atoms): from 28 s (12 k-points, 12 steps) to 47 s (18 k-points, 14 steps) on 16 vCPUs (AMD EPYC), summing to 1.7 min.", "r²SCAN+rVV10 single point with band energies, 3 runs (72 atoms, 24 k-points): from 14 s (bands at 15 k-points) to 33 s (bands at 82 k-points) on 16 vCPUs (AMD EPYC), summing to 65 s.", "Together these used 58 vCPU-minutes."]}}